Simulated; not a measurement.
{"formula": "C11H13N5", "space_group": "C2/c", "property": "electric field gradients and quadrupole couplings", "method": {"name": "r²SCAN+rVV10", "program": "dft", "known_error": "In our tests on 74 crystals, 83 quadrupole couplings of various elements lay typically 10% from the measured ones, and within 25% four times in five, though small ones can be far off."}, "notes": ["The gradients are for atoms at rest. Vzz is the tensor's principal value of largest size. A coupling is the size of eQVzz/h, for the isotope's tabulated quadrupole moment Q (Stone, IAEA, INDC(NDS)-0833, 2021). A site's number counts its element's sites in the structure's order.", "Our tests had no ²H, and no ¹⁴N in a molecule. Where water or a CH₃, NH₃ or NH₄ group turns, a measured coupling is an average, and can be far smaller.", "The remaining notes are on the crystal's structure and ground state.", "In a crystal of molecules, the gap in r²SCAN+rVV10 was typically 35 to 45% narrower than by G₀W₀ in our tests."], "structure": {"cell": {"a": 7.434, "b": 6.608, "c": 19.002, "beta": 98.48}, "sites": [["C", "4e", 0, 0.0375, 0.25], ["C", "8f", 0.0728, 0.2807, 0.7011], ["C", "8f", 0.0826, 0.07, 0.701], ["C", "8f", 0.1424, 0.3952, 0.6442], ["C", "8f", 0.1632, 0.3468, 0.0664], ["C", "8f", 0.2096, 0.0249, 0.4451], ["H", "4e", 0, 0.2016, 0.25], ["H", "8f", 0.0275, 0.354, 0.3601], ["H", "8f", 0.0494, 0.331, 0.0229], ["H", "8f", 0.0666, 0.02, 0.9317], ["H", "8f", 0.1514, -0.0058, 0.6622], ["H", "8f", 0.2348, 0.2019, 0.0726], ["H", "8f", 0.2278, 0.0803, 0.4999], ["N", "4e", 0, 0.6136, 0.25], ["N", "8f", 0.098, 0.4061, 0.1324], ["N", "8f", 0.2492, 0.3149, 0.6038]], "relaxed_in": "r²SCAN+rVV10", "starting_structure": "a measured one from the Crystallography Open Database"}, "values": {"sites": {"C1": {"Vzz_1e21_V_per_m2": 3.82, "asymmetry": 0.03}, "C2": {"Vzz_1e21_V_per_m2": 2.26, "asymmetry": 0.63}, "C3": {"Vzz_1e21_V_per_m2": 3.29, "asymmetry": 0.12}, "C4": {"Vzz_1e21_V_per_m2": 2.89, "asymmetry": 0.77}, "C5": {"Vzz_1e21_V_per_m2": 2.57, "asymmetry": 0.15}, "C6": {"Vzz_1e21_V_per_m2": 2.22, "asymmetry": 0.45}, "H1": {"Vzz_1e21_V_per_m2": 2.74, "asymmetry": 0.04, "isotope": "2H", "quadrupole_coupling_size_MHz": 0.189, "highest_NQR_line_MHz": 0.144}, "H2": {"Vzz_1e21_V_per_m2": 3.08, "asymmetry": 0.16, "isotope": "2H", "quadrupole_coupling_size_MHz": 0.213, "highest_NQR_line_MHz": 0.168}, "H3": {"Vzz_1e21_V_per_m2": 2.65, "asymmetry": 0.04, "isotope": "2H", "quadrupole_coupling_size_MHz": 0.183, "highest_NQR_line_MHz": 0.139}, "H4": {"Vzz_1e21_V_per_m2": 2.66, "asymmetry": 0.05, "isotope": "2H", "quadrupole_coupling_size_MHz": 0.184, "highest_NQR_line_MHz": 0.14}, "H5": {"Vzz_1e21_V_per_m2": 2.92, "asymmetry": 0.03, "isotope": "2H", "quadrupole_coupling_size_MHz": 0.202, "highest_NQR_line_MHz": 0.153}, "H6": {"Vzz_1e21_V_per_m2": 2.72, "asymmetry": 0.05, "isotope": "2H", "quadrupole_coupling_size_MHz": 0.188, "highest_NQR_line_MHz": 0.143}, "H7": {"Vzz_1e21_V_per_m2": 2.62, "asymmetry": 0.04, "isotope": "2H", "quadrupole_coupling_size_MHz": 0.181, "highest_NQR_line_MHz": 0.138}, "N1": {"Vzz_1e21_V_per_m2": -9.61, "asymmetry": 0.24, "Vzz_axis": "along b", "isotope": "14N", "quadrupole_coupling_size_MHz": 4.75, "highest_NQR_line_MHz": 3.85}, "N2": {"Vzz_1e21_V_per_m2": -8.42, "asymmetry": 0.37, "Vzz_axis": "at 76° to the line to its nearest atom, an H", "isotope": "14N", "quadrupole_coupling_size_MHz": 4.16, "highest_NQR_line_MHz": 3.51}, "N3": {"Vzz_1e21_V_per_m2": -5.94, "asymmetry": 0.76, "Vzz_axis": "at 46° to its shortest bond (to C)", "isotope": "14N", "quadrupole_coupling_size_MHz": 2.93, "highest_NQR_line_MHz": 2.76}}}, "ground_state": {"method": "r²SCAN+rVV10", "program": "dft", "energy_above_hull_meV_per_atom": 185, "magnetic_order": "none"}, "notes_on_the_results": {"notes": ["By Löwdin's projections, N1's p orbital along the axis of Vzz holds 1.61 electrons, and the two across it 1.14 each on average; N2's p orbital along the axis of Vzz holds 1.64 electrons, and the two across it 1.22 each on average; N3's p orbital along the axis of Vzz holds 1.54 electrons, and the two across it 1.21 each on average. These counts move charge from anions to cations, so they compare only between sites with like neighbours, and to about 0.03 electron. In our tests such counts followed large changes of a gradient, but not always those of about 10%.", "The remaining notes are on the crystal's structure and ground state.", "Its volume ends 5% smaller than in the measured structure from which it began. The calculation leaves out thermal and zero-point expansion."]}, "run_times": {"this_property": ["r²SCAN+rVV10 single point with electric field gradients (58 atoms, 100 k-points): 9 s on 16 vCPUs (AMD EPYC).", "r²SCAN+rVV10 single point (58 atoms, 100 k-points): 13 s on 16 vCPUs (AMD EPYC).", "Together these used 5.9 vCPU-minutes."]}}